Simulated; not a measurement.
{"step": "SiI2N(CH3)2* → SiIN(CH3)2* + I*", "face": "ScSi(010)", "about": "Part of a network of reactions for the thermal atomic layer deposition of ScSi on itself. The slab was cut from the crystal at rev-vdW-DF2's lattice (a = 3.975, b = 9.870, c = 3.658 Å), and is 7.6 Å thick, with its lowest 50% of atoms held and Sc and Si outermost. In rev-vdW-DF2 it had the lowest surface energy of 26 endings of 9 low-index faces that aren't polar, each in its smallest cell, at chemical potentials midway between those of the film's equilibria with its two neighbouring solids. In rev-vdW-DF2's tests of this slab with Cl, CO and an adatom, a finer k-mesh than the energies' moved an energy of adsorption by up to 0.01 eV (0.6%), a wider cell (where the site was the same) by 0.007 eV (0.3%), and more held layers by 0.02 eV (1.1%), where the percentages are of those energies' mean size. Its low work function can bring the program's warning of density in the vacuum, but 7.5 Å more vacuum moved the energies of HN(CH₃)₂, CH₃ and Br by at most 0.001 eV (0.1% of their binding).", "method": "Plane-wave PAW DFT in our DFT code. rev-vdW-DF2 made the structures and vibrations, from starts that learned potentials proposed, and r²SCAN+rVV10, optB88-vdW and RPBE are single points on those structures. optB88-vdW is close kin to rev-vdW-DF2, so their agreement shows little, and RPBE has no dispersion, so it binds large fragments too weakly. A star marks what is adsorbed. Each fragment is alone in its cell on a clean face, where a film that grows is crowded and rough. Energies are electronic, with no zero-point energy unless they say so. The slab is Sc32Si32, with its lowest 32 atoms held, in a cell of 1.16 nm² by 25 Å, with a dipole correction. Its k-mesh is 2×2 shifted for structures and 3×3 for energies, which are extrapolated from a Gaussian smearing of 0.2 eV. Each energy had a search for lower electronic states. rev-vdW-DF2's also tested for a magnet, and the other methods have spin only where it found one. Wavenumbers are with the slab held still, so by the reduced mass the stretch of a bond to one of its atoms is too low, by up to about half where that atom is much the lighter. Reactants and products are each at their lowest found, and apart, from runs that aren't among those timed here. Atoms count as bonded within 1.22 times the sum of their covalent radii plus 0.1 Å, and hollows of different stacking aren't told apart.", "search": "The learned potential PET-MAD began 18 scans and 40 guesses with the bonds half made, and refined the lowest, which it also tried at 24 other places. Another learned potential climbed from 32 copies of the lowest tops. DFT tried 2 of the lowest paths, and a lower one may exist. Moves between sites and conformers are taken to be faster than the step. One calculator jumped between all these structures, which is the likely cause of any warning on its trajectory's energy.", "known_errors": ["Against 15 barriers of small molecules on Ru, Rh, Ir and NiAl, derived from measurements (three are those of functionals that match molecular beams, one of them RPBE), the mean absolute error was 0.41 eV (46% of the mean size) in rev-vdW-DF2, 0.50 (55%) in r²SCAN+rVV10, 0.35 (39%) in optB88-vdW and 0.16 (18%) in RPBE. On average rev-vdW-DF2 put the 7 from the gas 0.56 eV (77%) too low, the 5 splittings on the surface 0.29 eV (31%) too low and the 3 recombinations 0.28 eV (22%) too high. In rev-vdW-DF2, 29 differences between them of over 0.2 eV (0.87 on average) were 58% off, and 86% had the right sign. So rev-vdW-DF2 missed our pass mark (0.2 eV and 25%, with differences under 50% off and 85% right in sign). RPBE met it. Trends between faces are barely tested. No measured case had a halogen, a precursor or a large ligand, or was on Mo or a silicide.", "A random 162 steps were searched again on PET-MAD alone, about three times as hard and from another seed. In rev-vdW-DF2 its top was over 0.1 eV lower (about 14% of a typical barrier) in 24, and that much higher in 11. Only 10 of the lower ones were converged saddles that lead to the products, and those were at most 0.5 eV lower.", "As a test of the program alone, VASP made r²SCAN+rVV10 single points on the same structures for 1099 steps of smaller fragments without spin. Its barriers differed from our DFT code's by a mean 0.004 eV (0.6% of their mean size), and by at most 0.03."], "outcome": "The top is a saddle that was converged on DFT's forces, with a negative curvature along its mode. DFT relaxations from its two sides gave the structures before and after it. Those could stop at 0.05 eV/Å, so either may be a shelf and no true minimum. The saddle's mode hardly changes the reacting Si–I distance, so it's mainly another motion, such as a turn, a slide or an approach to the slab.", "top_above_the_reactants_eV": {"rev-vdW-DF2": 0.05, "r²SCAN+rVV10": 0.05, "optB88-vdW": 0.06, "RPBE": 0.07, "range": "0.02 eV, of values near zero (0.01 eV without RPBE)"}, "rates": {"about": "By transition-state theory, at kT/h over the highest in free energy of the top and the two sides, with no tunnelling, diffusion or count of equivalent paths. Where two fragments meet, a constant is per site, and is to be multiplied by both coverages. The adsorbate's atoms vibrate harmonically on a rigid slab, with imaginary modes and those under 50 cm⁻¹ raised to that, which understates the entropy of what is loosely bound.", "°C": [200, 300, 400], "forward": {"rev-vdW-DF2_zero_point_change_to_the_top_eV": 0.0, "rev-vdW-DF2_prefactor_over_the_top_at_300_°C_per_s": "1.6e+12", "log10_rate_constant_per_s": {"rev-vdW-DF2": [11.7, 11.8, 11.9], "r²SCAN+rVV10": [11.7, 11.8, 11.9], "optB88-vdW": [11.6, 11.7, 11.8], "RPBE": [11.5, 11.6, 11.7], "range": [0.2, 0.2, 0.2], "range_without_RPBE": [0.1, 0.1, 0.1]}}}, "in_rev-vdW-DF2": {"apart": {"SiI2N(CH3)2*": "N to 1 Sc; Si to 2 Sc; I to 2 Sc", "I*": "I to 2 Sc"}, "along_the_path": {"before": {"eV_against_the_top_on_the_structures_mesh": -0.04, "parting_Si10–I11_Å": 2.63, "bonded": "N to 1 Sc; Si to 2 Sc; I to 2 Sc"}, "top": {"eV_against_the_top_on_the_structures_mesh": 0.0, "parting_Si10–I11_Å": 2.7, "bonded": "N to 1 Sc; Si to 2 Sc and 1 Si; I to 2 Sc"}, "after": {"eV_against_the_top_on_the_structures_mesh": -1.12, "parting_Si10–I11_Å": 4.15, "bonded": "N to 1 Sc; Si to 2 Sc and 1 Si; I to 2 Sc (×2)"}}, "at_the_top": {"bonds_to_the_slab_Å": {"N5–Sc(s)": [2.37], "Si10–Sc(s)": [2.63, 2.98], "Si10–Si(s)": [2.72], "I12–Sc(s)": [3.08, 3.11]}, "own_bonds_Å": {"C1–N5": 1.49, "N5–C6": 1.48, "N5–Si10": 1.85, "Si10–I11": 2.7, "Si10–I12": 2.83}, "bader_charge_e": -1.08, "bader_charges_e": {"C1": 0.27, "N5": -1.41, "C6": 0.31, "Si10": 0.77, "I11": -0.51, "I12": -0.55}, "work_function_eV": {"clean": 2.93, "with_it": 3.79}, "d_band_centre_of_the_bonded_atoms_when_clean_eV": 1.38, "largest_move_of_a_slab_atom_Å": 0.14, "wavenumbers_cm-1": "25i 23 45 47 64 85 101 132 143 165 183 216 249 276 309 381 403 543 882 1010 1070 1093 1127 1205 1383 1410 1415 1427 1435 1444 2902 2904 2956 2964 3012 3034", "structure_Å": "C1 0.00 0.00 3.09; H2 -0.28 -1.06 2.98; H3 0.98 0.16 2.62; H4 0.08 0.25 4.16; N5 -1.03 0.84 2.43; C6 -2.30 0.66 3.16; H7 -2.22 1.05 4.19; H8 -2.54 -0.41 3.21; H9 -3.13 1.16 2.64; Si10 -0.36 2.50 1.97; I11 1.22 3.24 4.02; I12 -2.59 4.12 2.62; Sc(s) -1.09 0.26 0.13; Si(s) -1.33 2.88 -0.55; Sc(s) 1.38 2.93 0.05; Sc(s) -1.57 5.56 0.09; Sc(s) -3.97 2.96 0.08"}}, "notes": ["SiIN(CH3)2* has no energy, as it relaxed to SiN(CH3)2* + I*."], "run_times": ["a search for a fragment's poses with the learned potential PET-MAD (76 atoms): 713 s on 16 vCPUs (AMD EPYC).", "a search for a step's saddles with the learned potential PET-MAD (76 atoms): 1,253 s on 16 vCPUs (Intel Xeon).", "rev-vdW-DF2 search for a saddle and its ends in our DFT code, with the learned potential PET-MAD choosing the steps, 2 runs (76 atoms): 285 to 1,513 s each on 16 vCPUs (AMD EPYC, Intel Xeon).", "rev-vdW-DF2 relaxation of a slab in our DFT code (64 atoms): 66 s on 16 vCPUs (Intel Xeon).", "rev-vdW-DF2 single point on a slab in our DFT code, with a search for lower electronic states, 3 runs (64 to 76 atoms): 26 to 320 s each on 16 vCPUs (AMD EPYC, Intel Xeon).", "r²SCAN+rVV10 single point on a slab in our DFT code, with a search for lower electronic states, 2 runs (64 to 76 atoms): 99 to 218 s each on 16 vCPUs (AMD EPYC, Intel Xeon).", "optB88-vdW single point on a slab in our DFT code, with a search for lower electronic states, 2 runs (64 to 76 atoms): 34 to 95 s each on 16 vCPUs (AMD EPYC, Intel Xeon).", "RPBE single point on a slab in our DFT code, with a search for lower electronic states, 2 runs (64 to 76 atoms): 48 to 97 s each on 16 vCPUs (Intel Xeon).", "searches for saddles and their ends with a learned potential, and not DFT (76 atoms): 20 s on one shared H100.", "rev-vdW-DF2 force constants of an adsorbate by finite differences in our DFT code, 2 runs (76 atoms): 468 to 562 s each on 16 vCPUs (AMD EPYC, Intel Xeon)."]}